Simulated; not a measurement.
{"formula": "BiTa3O9", "space_group": "P2_1/m", "property": "Seebeck coefficient against doping and temperature", "of": {"carriers": "electrons"}, "method": {"name": "Boltzmann equation at a constant relaxation time, on r²SCAN's bands with spin–orbit coupling", "program": "The DFT code and BoltzTraP2 26.3.1", "known_error": "In our only tests with gaps over 1 eV in r²SCAN, on three oxides and TiCoSb, whose gaps reach 2.2 eV, it fell short of all 14 measured coefficients, typically by a third. Our checks add no k-points between the lines that a note describes, so a value can occasionally be off by several times what they show, above all where many bands cross near an edge, as in a supercell."}, "notes": ["Each mass is that of one parabolic band with as many electrons and the same conductivity or Seebeck coefficient.", "The values without an axis are for grains of all orientations side by side. In so low a symmetry the axes are the conductivity's principal ones, which are found anew at each doping and temperature.", "While one sign of carrier conducts, the coefficient depends on how the relaxation time changes with energy, and not on its length. The second set of values has scattering in proportion to the density of states, which in doped crystals missed measurements by more, nearly always falling short, and sometimes had the wrong sign.", "Doping only moves the Fermi level in the static crystal's bands, which is crude at 10²¹ per cm³. Phonon drag and polarons are left out, and whether the crystal can be so doped or so heated isn't calculated.", "The remaining notes are on the crystal's structure and ground state.", "With spin–orbit coupling a gap in r²SCAN is usually too narrow, so it needn't be nearer the real one than the gap without."], "caution": "Some of these results are doubtful; see the notes after them.", "structure": {"cell": {"a": 5.393, "b": 7.545, "c": 8.25, "beta": 92.55}, "sites": [["Bi", "2e", 0.0409, 0.25, 0.438], ["Ta", "2a", 0, 0, 0], ["Ta", "4f", 0.4729, 0.0062, 0.6995], ["O", "2e", 0.087, 0.25, 0.9838], ["O", "2e", 0.3518, 0.25, 0.6601], ["O", "2e", 0.435, 0.25, 0.3122], ["O", "4f", 0.1573, 0.5563, 0.789], ["O", "4f", 0.2664, 0.537, 0.4681], ["O", "4f", 0.3176, 0.55, 0.1228]], "relaxed_in": "r²SCAN", "starting_structure": "a calculated one from the Alexandria database"}, "values": {"net_doping_per_cm3": [1e+18, 1e+19, 1e+20, 1e+21], "seebeck_coefficient_microvolt_per_K": {"300 K": [-635, -438, -253, -111], "600 K": [-751, -552, -356, -169], "900 K": [-796, -597, -399, -205]}, "seebeck_coefficient_with_scattering_by_density_of_states_microvolt_per_K": {"300 K": [-523, -326, -140, -2], "600 K": [-658, -460, -264, -90], "900 K": [-733, -534, -338, -156]}, "seebeck_coefficient_by_axis_microvolt_per_K": {"best conducting": {"300 K": [-634, -437, -253, -105], "600 K": [-740, -542, -345, -155], "900 K": [-778, -580, -382, -184]}, "second": {"300 K": [-629, -432, -246, -104], "600 K": [-752, -554, -358, -175], "900 K": [-812, -614, -416, -226]}, "third": {"300 K": [-645, -448, -264, -128], "600 K": [-763, -565, -368, -181], "900 K": [-799, -600, -402, -205]}}, "conductivity_over_relaxation_time_1e18_per_ohm_m_s": {"300 K": [0.011, 0.1, 0.96, 6.0], "600 K": [0.0051, 0.051, 0.49, 4.0], "900 K": [0.0035, 0.035, 0.34, 3.1]}, "conductivity_over_relaxation_time_by_axis_1e18_per_ohm_m_s": {"best conducting": {"300 K": [0.013, 0.13, 1.2, 7.6], "600 K": [0.006, 0.06, 0.58, 4.6], "900 K": [0.0039, 0.039, 0.38, 3.3]}, "second": {"300 K": [0.011, 0.11, 0.96, 5.6], "600 K": [0.0049, 0.049, 0.48, 3.9], "900 K": [0.0035, 0.035, 0.35, 3.1]}, "third": {"300 K": [0.0081, 0.08, 0.74, 4.9], "600 K": [0.0043, 0.043, 0.42, 3.6], "900 K": [0.0031, 0.031, 0.31, 2.8]}}, "fermi_level_above_the_conduction_band_bottom_eV": {"300 K": [-0.12, -0.06, 0.0, 0.08], "600 K": [-0.33, -0.21, -0.09, 0.04], "900 K": [-0.56, -0.38, -0.21, -0.02]}, "conductivity_mass_in_electron_masses": {"300 K": [2.7, 2.7, 2.9, 4.7], "600 K": [5.6, 5.6, 5.7, 7.0], "900 K": [8.1, 8.1, 8.2, 9.2]}, "seebeck_mass_in_electron_masses": {"300 K": [3.0, 3.0, 3.2, 4.1], "600 K": [3.7, 3.7, 3.7, 3.6], "900 K": [3.5, 3.5, 3.4, 3.3]}, "highest_power_factor_over_relaxation_time_1e10_W_per_m_K2_s": {"300 K": 8.2, "600 K": 12, "900 K": 13}, "doping_at_that_power_factor_per_cm3": {"300 K": 5e+20, "600 K": 8e+20, "900 K": 1e+21}, "seebeck_coefficient_at_that_power_factor_microvolt_per_K": {"300 K": -151, "600 K": -187, "900 K": -205}, "gap_of_these_bands_eV": 3.22}, "ground_state": {"method": "r²SCAN", "program": "dft", "energy_above_hull_meV_per_atom": 11, "magnetic_order": "none"}, "notes_on_the_results": {"notes": ["The bands have a gap of 3.22 eV, against a gap of 3.42 eV without spin–orbit coupling.", "Within 0.3 eV of their bottom, the conduction bands have minima at the zone-boundary point k = (0.5, 0, 0) (one valley), at the zone-boundary point k = (0, 0, 0.5) (one valley, 0.02 eV higher) and at the zone-boundary point k = (0.5, 0.5, 0) (one valley, 0.10 eV higher). Here k is in the reciprocal axes of the conventional cell. Valleys with a barrier of under 15 meV between them count as one. Where two bands cross, the interpolation can make the crossing look like a valley.", "The sums count the calculated bands' states within 1.2 eV of the band edges, with BoltzTraP2's limit on the Fermi function's argument (fd._FD_XMAX) set to 60. For the second set, our script finds the mean squared velocity at each energy in bins of 0.005 meV, on up to eight randomly shifted k-meshes.", "BoltzTraP2 interpolated the bands from 1,090 k-points that symmetry leaves distinct, and misses further points near the edges by about 1 meV. The crystal's lattice planes lie up to 8.2 Å apart, so each k-point near a band edge was put on a line of 16 across the zone, at right angles to those planes. As a check, the sums were repeated with lines of half as many, and with a Fourier series that is smoother from one line to the next, each time with other random shifts. That changes the given tables of Seebeck coefficients and conductivities by 1% or less, with a coefficient's size taken as at least 86 μV/K and at most 500.", "The highest power factor is sought among the dopings of 10¹⁷ to 10²¹ per cm³ that give the coefficient the carriers' own sign, and leave the Fermi level within 0.5 eV of the gap. At 900 K it is still rising at one of those limits.", "The remaining notes are on the crystal's structure and ground state.", "Without spin–orbit coupling, a wide gap in r²SCAN of an oxide of Bi is typically within about 10% of the measured edge of absorption."]}, "run_times": {"this_property": ["r²SCAN+SOC single point with band energies, 4 runs (26 atoms, 24 k-points): from 19 s (bands at 12 k-points) to 72 s (bands at 92 k-points) on 16 vCPUs (AMD EPYC), summing to 3.1 min.", "r²SCAN+SOC single point with band energies, 5 runs (26 atoms, 24 k-points): from 3.0 min (bands at 178 k-points) to 5.3 min (bands at 179 k-points) on 16 vCPUs (Intel Xeon), summing to 21 min.", "BoltzTraP2, band interpolation and Boltzmann transport, 3 runs (26 atoms, 19 bands): from 17 s (553 irreducible k-points) to 20 s (1,090 irreducible k-points) on 4 vCPUs (AMD EPYC), summing to 56 s.", "BoltzTraP2, band interpolation and search for valleys (26 atoms, 19 bands, 205 irreducible k-points): 3 s on 4 vCPUs (AMD EPYC).", "Together these used 6.5 vCPU-hours."]}}